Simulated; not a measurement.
{"formula": "Sc5TiN6", "space_group": "C2/m", "property": "relaxed structure and formation energy", "method": {"name": "r²SCAN", "program": "dft", "known_error": "On compounds other than oxides and halides in our tests, it missed measured formation enthalpies by 0.06 eV per atom and volumes by 1.6% on average. Its competing phases and elements may have used any of our builds. Put on one zero, their energies agreed within 0.13 meV per atom in nine of ten, but about one magnetic run in fifty ended in another state."}, "notes": ["A learned potential took the relaxation's first steps, and DFT finished it. No distortion of lower symmetry was looked for, except any that an order of spins or orbitals brings, so the crystal may be unstable against one.", "The hull is built from a list of measured and predicted phases of these elements, in the same method. Most of those were relaxed by a learned potential and then loosely by DFT, which in a few left the potential's cell as it was.", "In our tests the cohesive energies of 22 transition metals missed by 0.4 eV per atom on average, and a compound carries its elements' errors in proportion.", "The states at the Fermi level are averaged over about 0.1 eV.", "A label such as Sc1 counts that element's sites, in the structure's order.", "The formation energy is relative to hcp Sc (ferromagnetic in r²SCAN, unlike the real metal; the moments lower that metal by about 40 meV per Sc atom), ω-Ti (lower in r²SCAN than its usual form) and N₂ molecules.", "Our list of phases has no other structure of this formula, so none was compared."], "values": {"formation_energy_eV_per_atom": -2.145, "energy_above_hull_meV_per_atom": 0, "cohesive_energy_eV_per_atom": 6.61, "band_gap_eV": 0.0, "states_at_fermi_level_per_eV_per_atom": 0.14, "unenhanced_sommerfeld_coefficient_mJ_per_K2_per_mol_of_atoms": 0.34, "density_g_per_cm3": 4.5, "volume_Å3_per_atom": 10.97, "magnetic_order": "none", "dimensions_of_bonding": 3, "is_polar": false, "nearest_neighbours_Å": {"Ti–N": 2.16, "Sc–N": 2.22}, "neighbours": {"Sc1": "6 N (4 at 2.22 and 2 at 2.28 Å), 10 Sc (8 at 3.14 and 2 at 3.15 Å) and 2 Ti at 3.14 Å [ScN₆ octahedron, angles 87 to 93°]", "Sc2": "6 N (4 at 2.22 and 2 at 2.29 Å), 10 Sc (1 at 3.13, 6 at 3.14 and 3 at 3.15 Å) and 2 Ti at 3.14 Å [ScN₆ octahedron]", "Sc3": "6 N at 2.23 Å, 9 Sc at 3.14 Å and 3 Ti at 3.14 Å [ScN₆ octahedron]", "Ti": "6 N at 2.16 Å and 12 Sc at 3.14 Å [TiN₆ octahedron]", "N1": "1 Ti at 2.16 Å and 5 Sc (2 at 2.22, 2 at 2.23 and 1 at 2.28 Å)", "N2": "1 Ti at 2.16 Å and 5 Sc (2 at 2.22, 2 at 2.23 and 1 at 2.29 Å)"}, "lowest_mixture_of_other_formulas": [{"formula": "ScN", "space_group": "Fm-3m", "share_of_atoms": 0.667, "formation_energy_eV_per_atom": -2.18, "structure_is_from": "the Materials Project"}, {"formula": "ScTiN2", "space_group": "R-3m", "share_of_atoms": 0.333, "formation_energy_eV_per_atom": -2.065, "structure_is_from": "Alexandria"}], "energy_above_that_mixture_meV_per_atom": -3}, "structure": {"cell": {"a": 5.443, "b": 9.426, "c": 5.442, "beta": 109.5}, "sites": [["Sc", "2a", 0, 0, 0], ["Sc", "4g", 0, 0.3338, 0], ["Sc", "4h", 0, 0.1666, 0.5], ["Ti", "2d", 0, 0.5, 0.5], ["N", "4i", 0.2579, 0, 0.7439], ["N", "8j", 0.2431, 0.3382, 0.7441]], "relaxed_in": "r²SCAN", "before_relaxation": {"source": "a calculated one from the Alexandria database", "space_group": "C2/m", "cell": {"a": 5.468, "b": 9.464, "c": 5.468, "beta": 109.47}, "sites": [["Sc", "2a", 0, 0, 0], ["Sc", "4g", 0, 0.3338, 0], ["Sc", "4h", 0, 0.1666, 0.5], ["Ti", "2d", 0, 0.5, 0.5], ["N", "4i", 0.2577, 0, 0.7441], ["N", "8j", 0.2432, 0.3382, 0.7441]]}}, "notes_on_the_results": {"notes": ["Through their 6 N, Sc1 and Sc2 each share edges with 10 Sc and 2 Ti, and corners with 4 Sc (Sc–N–Sc 177°) and 2 Ti. Through its 6 N, Sc3 shares edges with 9 Sc and 3 Ti, and corners with 6 Sc (Sc–N–Sc 177°). Through its 6 N, Ti shares edges with 12 Sc, and corners with 6 Sc.", "The relaxed crystal is itself among the listed phases, one from Alexandria.", "No lower state came from starting with parallel spins."]}, "run_times": {"relaxation_and_ground_state": ["The learned potential PET-MAD, first guess at the structure, which DFT may not use (12 atoms): 11 s on 4 vCPUs (AMD EPYC).", "r²SCAN single point, 2 runs (12 atoms): 9 s (294 k-points, light settings) and 12 s (80 k-points, spin-polarised) on 4 vCPUs (AMD EPYC).", "r²SCAN single point, 3 runs (12 atoms): from 9 s (294 k-points, spin-polarised, light settings) to 13 s (9×9×9 k-mesh) on 16 vCPUs (AMD EPYC), summing to 31 s.", "r²SCAN relaxation (12 atoms, 288 k-points, 5 steps): 9 s on 16 vCPUs (AMD EPYC).", "r²SCAN single point with band energies (12 atoms, 7×7×7 k-mesh, bands at 476 k-points): 12 s on 16 vCPUs (AMD EPYC).", "Together these used 16 vCPU-minutes."]}}